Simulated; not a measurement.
{"formula": "Sc2FeIr5B2", "space_group": "P4/mbm", "property": "a calculation that gave no result", "of": {"calculation": "magnetocrystalline anisotropy", "settings": {"functional": "r2SCAN", "self-consistent": false}}, "method": {"name": "magnetocrystalline anisotropy, for the crystal as relaxed in r²SCAN", "program": "dft"}, "notes": ["The remaining notes are on the crystal's structure and ground state.", "r²SCAN can give a metal moments that are too large, or that the real one lacks, and can choose the wrong order."], "structure": {"cell": {"a": 9.356, "c": 3.035}, "sites": [["Sc", "4g", 0.1765, 0.6765, 0], ["Fe", "2a", 0, 0, 0], ["Ir", "2c", 0, 0.5, 0.5], ["Ir", "8j", 0.0696, 0.2158, 0.5], ["B", "4g", 0.375, 0.875, 0]], "relaxed_in": "r²SCAN", "starting_structure": "a measured one from the Crystallography Open Database"}, "ground_state": {"method": "r²SCAN", "program": "dft", "energy_above_hull_meV_per_atom": 0, "magnetic_order": "ferromagnetic"}, "notes_on_the_results": {"notes": ["The anisotropy is not settled, since spin–orbit coupling cants the spins or mixes the levels too strongly for second variation to hold. Second variation gives K = 850.83 MJ/m³, which isn't given as a value. Spin–orbit coupling is added to the collinear state by second variation. In r²SCAN the spin moments within atomic spheres are Fe 3.40, Ir1 0.08, Ir2 0.25 μB. The net spin moment gives μ₀M = 0.40 T. The finest k-mesh has 1,296 points, with 149 empty bands and a smearing of 0.1 eV."]}, "run_times": {"this_calculation": ["r²SCAN single point with force-theorem magnetic anisotropy, 2 runs (20 atoms, 162 k-points, spin-polarised): 55 s and 2.4 min (1,296-point k-mesh for the non-self-consistent bands) on 16 vCPUs (AMD EPYC).", "pymatgen, Ewald sums of magnetic dipoles: 2 s on 4 vCPUs (AMD EPYC).", "Together these used 53 vCPU-minutes."]}}